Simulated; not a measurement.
{"step": "Al(Me-amd)(CH3)2* → Al(Me-amd)(CH3)* + CH3*", "abbreviations": {"Me-amd": "N,N'-dimethylacetamidinate, C4H9N2"}, "face": "NiAl(110)", "about": "Part of a network of reactions for the thermal atomic layer deposition of NiAl on itself. The slab was cut from the crystal at rev-vdW-DF2's lattice (a = 2.881 Å), and is 6.2 Å thick, with its lowest 50% of atoms held and Al and Ni outermost. In rev-vdW-DF2 it had the lowest surface energy of 8 endings of 5 low-index faces that aren't polar, each in its smallest cell, at chemical potentials midway between those of the film's equilibria with its two neighbouring solids. In rev-vdW-DF2's tests of this slab with Cl, CO and an adatom, a finer k-mesh than the energies' moved an energy of adsorption by up to 0.02 eV (1.2%), a wider cell (where the site was the same) by 0.01 eV (1.1%), and more held layers by 0.04 eV (2.9%), where the percentages are of those energies' mean size.", "method": "Plane-wave PAW DFT in our DFT code. rev-vdW-DF2 made the structures and vibrations, from starts that learned potentials proposed, and r²SCAN+rVV10, optB88-vdW and RPBE are single points on those structures. optB88-vdW is close kin to rev-vdW-DF2, so their agreement shows little, and RPBE has no dispersion, so it binds large fragments too weakly. A star marks what is adsorbed. Each fragment is alone in its cell on a clean face, where a film that grows is crowded and rough. Energies are electronic, with no zero-point energy unless they say so. The slab is Al32Ni32, with its lowest 32 atoms held, in a cell of 0.94 nm² by 25 Å, with a dipole correction. Its k-mesh is 2×2 shifted for structures and 3×3 for energies, which are extrapolated from a Gaussian smearing of 0.2 eV. Each energy had a search for lower electronic states. rev-vdW-DF2's also tested for a magnet, and the other methods have spin only where it found one. Wavenumbers are with the slab held still, so by the reduced mass the stretch of a bond to one of its atoms is too low, by up to about half where that atom is much the lighter. Reactants and products are each at their lowest found, and apart, from runs that aren't among those timed here. Free molecules and solids were relaxed in rev-vdW-DF2 too, in cells and meshes of their own, and each method has one cutoff for them and the slab. Atoms count as bonded within 1.22 times the sum of their covalent radii plus 0.1 Å, and hollows of different stacking aren't told apart.", "search": "The learned potential PET-MAD began 18 scans and 40 guesses with the bonds half made, and refined the lowest, which it also tried at 24 other places. Another learned potential climbed from 32 copies of the lowest tops. DFT tried 4 of the lowest paths, and a lower one may exist. Moves between sites and conformers are taken to be faster than the step. One calculator jumped between all these structures, which is the likely cause of any warning on its trajectory's energy.", "known_errors": ["Against 15 barriers of small molecules on Ru, Rh, Ir and NiAl, derived from measurements (three are those of functionals that match molecular beams, one of them RPBE), the mean absolute error was 0.41 eV (46% of the mean size) in rev-vdW-DF2, 0.50 (55%) in r²SCAN+rVV10, 0.35 (39%) in optB88-vdW and 0.16 (18%) in RPBE. On average rev-vdW-DF2 put the 7 from the gas 0.56 eV (77%) too low, the 5 splittings on the surface 0.29 eV (31%) too low and the 3 recombinations 0.28 eV (22%) too high. In rev-vdW-DF2, 29 differences between them of over 0.2 eV (0.87 on average) were 58% off, and 86% had the right sign. So rev-vdW-DF2 missed our pass mark (0.2 eV and 25%, with differences under 50% off and 85% right in sign). RPBE met it. Trends between faces are barely tested. No measured case had a halogen, a precursor or a large ligand, or was on Mo or a silicide.", "In all 26 whole reactions that were checked against tabulated enthalpies (of metal halides, carbonyls and RuO₄), all four methods put the way from the gaseous precursor to the film too far uphill, by a mean 1.6 to 1.9 eV a molecule (47% to 57% of the mean size). Their spread doesn't show this error, and how it's shared among the steps is unknown.", "A random 162 steps were searched again on PET-MAD alone, about three times as hard and from another seed. In rev-vdW-DF2 its top was over 0.1 eV lower (about 14% of a typical barrier) in 24, and that much higher in 11. Only 10 of the lower ones were converged saddles that lead to the products, and those were at most 0.5 eV lower.", "As a test of the program alone, VASP made r²SCAN+rVV10 single points on the same structures for 1099 steps of smaller fragments without spin. Its barriers differed from our DFT code's by a mean 0.004 eV (0.6% of their mean size), and by at most 0.03."], "outcome": "The top is a saddle that was converged on DFT's forces, with a negative curvature along its mode. DFT relaxations from its two sides gave the structures before and after it. Those could stop at 0.05 eV/Å, so either may be a shelf and no true minimum.", "top_above_the_reactants_eV": {"rev-vdW-DF2": 0.24, "r²SCAN+rVV10": 0.23, "optB88-vdW": 0.25, "RPBE": 0.2, "range": "0.05 eV, 22% of their mean size (0.02 eV without RPBE)"}, "top_above_the_free_molecule_eV": {"rev-vdW-DF2": -1.14, "r²SCAN+rVV10": -1.32, "optB88-vdW": -1.22, "RPBE": 0.61, "range": "1.93 eV, 180% of their mean size (0.18 eV without RPBE)", "signs": "differ, but only by RPBE's"}, "reaction_energy_eV": {"rev-vdW-DF2": 0.05, "r²SCAN+rVV10": -0.1, "optB88-vdW": 0.18, "RPBE": -0.07, "range": "0.28 eV, of values near zero (0.28 eV without RPBE)", "signs": "differ"}, "rates": {"about": "By transition-state theory, at kT/h over the highest in free energy of the top and the two sides, with no tunnelling, diffusion or count of equivalent paths. Where two fragments meet, a constant is per site, and is to be multiplied by both coverages. The adsorbate's atoms vibrate harmonically on a rigid slab, with imaginary modes and those under 50 cm⁻¹ raised to that, which understates the entropy of what is loosely bound.", "°C": [200, 300, 400], "forward": {"rev-vdW-DF2_zero_point_change_to_the_top_eV": -0.04, "rev-vdW-DF2_prefactor_over_the_top_at_300_°C_per_s": "1.1e+13", "log10_rate_constant_per_s": {"rev-vdW-DF2": [10.9, 11.3, 11.6], "r²SCAN+rVV10": [11.0, 11.4, 11.7], "optB88-vdW": [10.7, 11.1, 11.4], "RPBE": [11.3, 11.6, 11.9], "range": [0.6, 0.5, 0.5], "range_without_RPBE": [0.3, 0.3, 0.3]}}, "backward": {"rev-vdW-DF2_zero_point_change_to_the_top_eV": 0.03, "rev-vdW-DF2_prefactor_over_the_top_at_300_°C_per_s": "8.5e+11", "log10_rate_constant_per_s": {"rev-vdW-DF2": [9.7, 10.1, 10.3], "r²SCAN+rVV10": [8.1, 8.8, 9.2], "optB88-vdW": [10.9, 11.0, 11.2], "RPBE": [8.8, 9.3, 9.7], "range": [2.8, 2.2, 2.0], "range_without_RPBE": [2.8, 2.2, 2.0]}}, "from_the_gas": {"about": "Of an ideal gas that is trapped at every collision, and then either leaves or takes this step, on 15 sites a nm².", "collisions_per_site_and_s_at_10_Pa": [6800.0, 6200.0, 5700.0], "log10_chance_per_collision": {"rev-vdW-DF2": [0.0, 0.0, -0.1], "r²SCAN+rVV10": [0.0, 0.0, 0.0], "optB88-vdW": [0.0, 0.0, 0.0], "RPBE": [-14.7, -13.4, -12.5], "range": [14.7, 13.4, 12.5], "range_without_RPBE": [0.0, 0.0, 0.1]}}}, "in_rev-vdW-DF2": {"apart": {"Al(Me-amd)(CH3)2*": "Al to 2 Al and 2 Ni; N to 1 Al (×2)", "Al(Me-amd)(CH3)*": "Al to 1 Al and 1 Ni; N to 1 Al", "CH3*": "C to 1 Al and 2 Ni"}, "along_the_path": {"before": {"eV_against_the_top_on_the_structures_mesh": -0.08, "parting_Al1–C6_Å": 2.04, "bonded": "Al to 2 Al and 1 Ni; N to 1 Al"}, "top": {"eV_against_the_top_on_the_structures_mesh": 0.0, "parting_Al1–C6_Å": 2.4, "bonded": "Al to 2 Al and 2 Ni; C to 1 Al; N to 1 Al"}, "after": {"eV_against_the_top_on_the_structures_mesh": -0.03, "parting_Al1–C6_Å": 2.95, "bonded": "Al to 2 Al and 1 Ni; C to 1 Al; N to 1 Al"}}, "at_the_top": {"bonds_to_the_slab_Å": {"Al1–Ni(s)": [2.45, 2.92], "Al1–Al(s)": [2.74, 2.91], "C6–Al(s)": [2.15], "N20–Al(s)": [2.06]}, "own_bonds_Å": {"Al1–C2": 1.98, "Al1–C6": 2.4, "Al1–N14": 1.97, "C10–N14": 1.46, "N14–C15": 1.32, "C15–C16": 1.5, "Al1–N20": 2.32, "C15–N20": 1.36, "N20–C21": 1.47}, "bader_charge_e": -0.3, "bader_charges_e": {"Al1": 2.14, "C2": -0.66, "C6": -0.78, "C10": 0.33, "N14": -1.35, "C15": 0.98, "C16": 0.0, "N20": -1.4, "C21": 0.31}, "work_function_eV": {"clean": 4.89, "with_it": 3.67}, "d_band_centre_of_the_bonded_atoms_when_clean_eV": -1.53, "largest_move_of_a_slab_atom_Å": 0.3, "wavenumbers_cm-1": "64i 62 68 83 92 101 108 117 126 140 147 177 183 187 225 230 263 269 288 319 335 360 401 522 553 577 597 615 625 654 677 803 940 1001 1029 1085 1092 1112 1138 1163 1163 1182 1330 1356 1366 1388 1391 1396 1404 1406 1409 1417 1431 1439 1444 1449 1542 2890 2894 2908 2913 2938 2950 2956 2971 2972 2985 2993 2993 3000 3026 3048", "structure_Å": "Al1 0.00 0.00 2.11; C2 -0.82 -1.19 3.46; H3 -1.92 -1.19 3.39; H4 -0.49 -2.24 3.31; H5 -0.54 -0.89 4.48; C6 -1.67 1.70 2.42; H7 -1.78 2.80 2.39; H8 -2.66 1.27 2.58; H9 -1.08 1.51 3.34; C10 1.53 2.52 3.33; H11 2.39 3.03 2.88; H12 0.63 3.07 3.04; H13 1.62 2.56 4.43; N14 1.41 1.14 2.87; C15 2.39 0.27 2.98; C16 3.67 0.50 3.72; H17 4.51 0.07 3.15; H18 3.86 1.57 3.88; H19 3.64 0.01 4.70; N20 2.12 -0.90 2.33; C21 2.66 -2.12 2.96; H22 2.31 -2.21 4.00; H23 3.76 -2.15 2.94; H24 2.31 -2.99 2.39; Al(s) -1.38 1.53 0.29; Al(s) 2.07 -0.91 0.27; Ni(s) 1.14 1.42 -0.17; Ni(s) -0.42 -0.79 -0.17"}}, "notes": ["In RPBE the reactant lies above the free molecule at this structure, so that method's rates here mean little.", "No barrier was sought between the gas and its adsorbed state."], "run_times": ["a search for a fragment's poses with the learned potential PET-MAD (88 atoms): 802 s on 16 vCPUs (AMD EPYC).", "a search for a step's saddles with the learned potential PET-MAD (88 atoms): 1,188 s on 16 vCPUs (AMD EPYC).", "rev-vdW-DF2 search for a saddle and its ends in our DFT code, with the learned potential PET-MAD choosing the steps, 2 runs (88 atoms): 411 to 682 s each on 16 vCPUs (AMD EPYC).", "rev-vdW-DF2 relaxation of a slab in our DFT code (64 atoms): 23 s on 16 vCPUs (AMD EPYC).", "rev-vdW-DF2 single point on a slab in our DFT code, with a search for lower electronic states, 3 runs (64 to 88 atoms): 12 to 309 s each on 16 vCPUs (AMD EPYC).", "r²SCAN+rVV10 single point on a slab in our DFT code, with a search for lower electronic states, 2 runs (64 to 88 atoms): 68 to 158 s each on 16 vCPUs (AMD EPYC).", "optB88-vdW single point on a slab in our DFT code, with a search for lower electronic states, 2 runs (64 to 88 atoms): 25 to 63 s each on 16 vCPUs (AMD EPYC).", "RPBE single point on a slab in our DFT code, with a search for lower electronic states, 2 runs (64 to 88 atoms): 17 to 37 s each on 16 vCPUs (AMD EPYC).", "searches for saddles and their ends with a learned potential, and not DFT (88 atoms): 32 s on one shared H100.", "rev-vdW-DF2 force constants of an adsorbate by finite differences in our DFT code, 4 runs (88 atoms): 440 to 633 s each on 16 vCPUs (AMD EPYC)."]}